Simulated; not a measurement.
{"formula": "CuScSe2", "space_group": "C2/m", "property": "band gap", "method": {"name": "HSE06, without phonons or spin–orbit coupling, but for the values that name the coupling", "program": "dft", "known_error": "In our tests on 80 compounds of Cu or Ag, HSE06 missed the measured gap by 0.35 eV on average, and was usually too narrow."}, "caution": "The crystal's structure or ground state is in some doubt; see the notes after the results.", "structure": {"cell": {"a": 14.423, "b": 3.898, "c": 6.697, "beta": 116.62}, "sites": [["Cu", "4i", 0.1878, 0, 0.5295], ["Sc", "2a", 0, 0, 0], ["Sc", "2d", 0, 0.5, 0.5], ["Se", "4i", 0.1164, 0, 0.7882], ["Se", "4i", 0.3769, 0, 0.7216]], "relaxed_in": "r²SCAN", "starting_structure": "a calculated one from the Open Quantum Materials Database"}, "values": {"band_gap_eV": 1.39, "gap_type": "direct", "valence_top_at": "Γ", "conduction_bottom_at": "Γ", "least_direct_gap_eV": 1.39, "band_gap_with_spin_orbit_eV": 1.31}, "ground_state": {"method": "r²SCAN", "program": "dft", "energy_above_hull_meV_per_atom": 35, "band_gap_eV": 0.77, "magnetic_order": "none"}, "notes_on_the_results": {"notes": ["The gap with spin–orbit coupling is HSE06's, less the 0.08 eV that the coupling takes from the gap in r²SCAN on this structure.", "The remaining notes are on the crystal's structure and ground state.", "The crystal lies 35 meV per atom above another structure of this formula, one from the Materials Project in space group C2/m too but with its atoms arranged differently."]}, "run_times": {"this_property": ["HSE06 single point with band energies (8 atoms, 108 k-points, bands at 4 k-points): 25 s on 16 vCPUs (AMD EPYC).", "r²SCAN+SOC single point with band energies (8 atoms, 96 k-points, with a search for the band edges over many further k-points): 13 s on 16 vCPUs (AMD EPYC).", "Together these used 10 vCPU-minutes.", "Of these, the runs added for a study of the band edges with spin–orbit coupling (methods run: r²SCAN+SOC) used 3.5 vCPU-minutes.", "A calculation may also rest on runs that weren't added for it."]}}